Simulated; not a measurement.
{"material": "amorphous C₇₃Si₁₆N₁₁ at 3.245 g/cm³", "family": "covalent amorphous films", "design": {"base": "C", "second": "N", "second_percent": 11, "third": "Si", "third_percent": 16, "fourth": null, "fourth_percent": 0, "packing": 103}, "nominal_atomic_percent": {"C": 73.0, "N": 11.0, "Si": 16.0}, "method": "One cell of this glass, which learned potentials quenched from the melt and DFT then relaxed. One cell's values scatter about the glass's. Springs hindered gas molecules from forming while it was hot, and where there is Si they also hinder any O from bonding to C or H. The density is an input. So fast a quench leaves far more dangling bonds than a real film has, and the composition may really crystallise or unmix. VASP then calculated the cells in r²SCAN+rVV10 at one k-point, without spin. A cell counts as relaxed if no force is over 0.15 eV/Å. A learned potential proposes how the ions follow a strain or a field, and directions in which it slides are pinned. That can leave one cell's modulus a fifth too high. The moduli are Voigt's averages, an upper bound. Neighbours are counted within 0.4 Å of the sum of their covalent radii but not across four-membered rings, and their means are over the atoms other than hydrogen. The mean bond length averages each kind of bond's median, and leaves out bonds to hydrogen. The formation energy is from the elements' crystals and molecules, whose runs had their own cutoff and k-meshes, with no correction. The electrons' responses are plain r²SCAN's. The spectrum is of independent electrons on a finer mesh, with the empty bands raised by HSE06's shift. The index is at 633 nm, from ε∞ in a finite field, with that spectrum's dispersion. A defect's absorption can pull a cell's index below √ε∞.", "check_against_measurements": {"summary": "Against measurements on deposited films, at their measured densities, this method's mean error, and its root-mean-square error in a change, were: Young's modulus 15% high and 31% (9 cases, and 4 with no value); index 31% high and 76% (10 cases, and 7 with no value); dielectric constant κ 4% low and 23% (13 cases, and 1 with no value). Over amorphous materials of all sorts, they were 1% high and 2% for 50 bond lengths, and 1% high and 13% for 53 coordination numbers. The index did no better than predicting no change. No formation energy or thermal conductivity was compared.", "properties": {"Young's modulus": {"bar": "missed, with an error in a change of 31%, against a bar of 22% and 143% for predicting no change", "least_change_taken_as_resolved": "37%"}, "dielectric constant κ": {"bar": "missed, with an error in a change of 23%, against a bar of 15% and 40% for predicting no change", "least_change_taken_as_resolved": "27%"}, "mean bond length": {"bar": "missed, with an error in a change of 2.7% among films, against a bar of 2% and 22% for predicting no change", "least_change_taken_as_resolved": "4%"}, "mean coordination number": {"bar": "missed, with an error in a change of 13% (15% among films), against a bar of 10% and 69% for predicting no change", "least_change_taken_as_resolved": "17%"}}, "failed": {"refractive index": "an error in a change of 76%, against a bar of 3.5% and 18% for predicting no change"}}, "caution": "Some of these results are doubtful; see the notes after them.", "atoms_in_the_cell": {"C": 72, "N": 10, "Si": 16}, "density_g_per_cm3": 3.245, "youngs_modulus_gpa": 468.087, "mean_coordination": 3.714, "mean_bond_length_angstrom": 1.635, "formation_energy_ev_per_atom": 0.358, "pressure_gpa": 14.289, "bulk_modulus_gpa": 282.082, "shear_modulus_gpa": 191.3, "failures": [], "structure_from_the_learned_potential": {"cubic_cell_side_angstrom": 9.062, "positions_angstrom": {"C": [[5.605, 8.795, 6.279], [4.34, 5.611, 1.614], [8.172, 8.761, 1.408], [1.901, 2.092, 5.499], [6.586, 3.005, 4.567], [3.245, 1.294, 5.644], [7.555, 1.384, 7.777], [4.374, 5.332, 3.104], [0.791, 8.424, 4.634], [8.857, 1.223, 6.853], [1.123, 3.959, 4.333], [7.471, 8.869, 4.859], [1.944, 8.513, 5.338], [5.467, 4.038, 4.776], [2.743, 4.053, 7.511], [5.882, 8.627, 3.064], [4.031, 7.019, 7.644], [8.368, 8.429, 2.715], [5.754, 1.651, 4.654], [0.859, 2.279, 6.586], [1.608, 8.727, 1.044], [5.806, 8.429, 1.522], [2.402, 3.527, 5.01], [4.232, 2.124, 0.148], [4.574, 3.936, 3.511], [6.184, 3.361, 7.723], [0.251, 0.141, 0.62], [6.981, 0.009, 8.354], [3.234, 4.879, 8.521], [6.984, 2.456, 8.598], [0.628, 8.535, 3.25], [7.54, 2.948, 5.672], [3.457, 1.161, 0.786], [4.712, 3.392, 0.887], [5.509, 6.19, 3.791], [7.292, 2.359, 0.829], [5.61, 0.99, 3.35], [3.605, 4.472, 0.831], [4.073, 6.928, 6.24], [4.849, 1.708, 2.541], [2.595, 0.291, 0.123], [5.812, 8.548, 7.63], [4.785, 7.839, 0.773], [4.555, 3.478, 5.875], [4.574, 8.075, 5.375], [4.26, 2.209, 5.054], [2.655, 2.418, 2.856], [3.452, 3.035, 3.994], [5.049, 2.981, 7.142], [3.196, 9.047, 4.837], [2.546, 0.222, 7.76], [7.483, 1.596, 6.317], [3.073, 9.008, 3.146], [5.156, 3.098, 2.342], [4.197, 2.05, 7.816], [8.665, 8.295, 5.504], [1.738, 8.806, 2.513], [5.911, 5.421, 4.947], [2.893, 6.281, 8.273], [0.144, 8.812, 6.815], [6.531, 0.687, 5.583], [3.48, 1.227, 2.275], [4.9, 7.78, 8.413], [3.407, 1.105, 7.117], [3.718, 7.645, 3.013], [3.189, 4.305, 6.081], [6.917, 8.929, 0.8], [1.642, 8.432, 6.803], [3.787, 7.056, 1.576], [5.003, 7.638, 3.866], [3.158, 5.912, 5.68], [7.267, 8.556, 3.562]], "N": [[1.263, 2.728, 0.544], [0.357, 5.65, 6.25], [8.758, 4.175, 8.171], [8.707, 2.146, 2.816], [8.452, 6.026, 3.77], [6.826, 5.75, 5.898], [7.32, 4.714, 1.813], [1.091, 5.249, 1.588], [0.273, 6.744, 8.934], [6.909, 5.782, 8.687]], "Si": [[8.605, 8.162, 8.371], [8.292, 6.505, 5.368], [1.181, 3.268, 8.017], [8.534, 5.327, 0.399], [1.757, 6.466, 6.825], [8.988, 1.85, 1.141], [5.904, 4.942, 0.722], [0.91, 5.435, 3.324], [7.14, 6.192, 2.735], [2.118, 3.729, 1.579], [7.245, 4.757, 7.351], [1.917, 6.843, 0.712], [2.886, 6.224, 3.887], [7.099, 2.996, 2.582], [1.041, 2.238, 3.758], [0.057, 3.863, 5.783]]}}, "structure_relaxed_by_dft": {"cubic_cell_side_angstrom": 9.062, "positions_angstrom": {"C": [[5.595, 8.838, 6.259], [4.336, 5.622, 1.598], [8.137, 8.69, 1.377], [1.909, 2.093, 5.491], [6.6, 3.065, 4.566], [3.253, 1.299, 5.641], [7.538, 1.41, 7.772], [4.397, 5.358, 3.083], [0.788, 8.357, 4.611], [8.841, 1.243, 6.839], [1.15, 3.946, 4.296], [7.486, 8.889, 4.835], [1.936, 8.517, 5.321], [5.447, 4.087, 4.797], [2.713, 4.032, 7.528], [5.856, 8.655, 3.073], [4.051, 7.041, 7.633], [8.296, 8.081, 2.654], [5.775, 1.707, 4.635], [0.86, 2.272, 6.581], [1.605, 8.678, 1.026], [5.802, 8.429, 1.526], [2.41, 3.52, 5.007], [4.24, 2.127, 0.153], [4.574, 3.959, 3.514], [6.161, 3.327, 7.768], [0.243, 0.112, 0.642], [6.976, 0.051, 8.331], [3.198, 4.86, 8.529], [6.943, 2.451, 8.623], [0.616, 8.322, 3.211], [7.543, 3.014, 5.678], [3.432, 1.172, 0.78], [4.737, 3.401, 0.895], [5.547, 6.23, 3.752], [7.338, 2.447, 0.834], [5.59, 1.005, 3.361], [3.601, 4.474, 0.831], [4.073, 6.94, 6.223], [4.848, 1.717, 2.536], [2.573, 0.293, 0.118], [5.825, 8.57, 7.605], [4.793, 7.85, 0.778], [4.552, 3.51, 5.896], [4.578, 8.096, 5.36], [4.276, 2.229, 5.059], [2.67, 2.413, 2.862], [3.462, 3.046, 4.0], [5.033, 3.002, 7.155], [3.186, 9.059, 4.817], [2.524, 0.234, 7.751], [7.475, 1.631, 6.315], [3.051, 9.018, 3.14], [5.177, 3.126, 2.374], [4.183, 2.056, 7.818], [8.665, 8.285, 5.504], [1.705, 8.735, 2.497], [5.896, 5.461, 4.961], [2.944, 6.272, 8.242], [0.146, 8.846, 6.791], [6.534, 0.726, 5.564], [3.487, 1.228, 2.266], [4.914, 7.801, 8.392], [3.403, 1.105, 7.113], [3.7, 7.651, 3.005], [3.146, 4.337, 6.084], [6.921, 8.905, 0.787], [1.637, 8.456, 6.799], [3.78, 7.062, 1.561], [4.999, 7.661, 3.852], [3.15, 5.914, 5.691], [7.255, 8.545, 3.569]], "N": [[1.25, 2.713, 0.587], [0.364, 5.597, 6.288], [8.777, 4.151, 8.196], [8.685, 2.106, 2.842], [8.436, 5.856, 3.927], [6.759, 5.769, 5.94], [7.373, 4.857, 1.816], [1.096, 5.292, 1.589], [0.305, 6.731, 8.833], [6.904, 5.758, 8.641]], "Si": [[8.596, 8.18, 8.36], [8.278, 6.49, 5.469], [1.174, 3.217, 8.041], [8.539, 5.336, 0.356], [1.721, 6.483, 6.884], [8.969, 1.813, 1.159], [5.918, 4.953, 0.73], [0.926, 5.447, 3.35], [7.272, 6.298, 2.804], [2.119, 3.725, 1.597], [7.261, 4.678, 7.327], [1.944, 6.821, 0.696], [2.92, 6.221, 3.897], [7.122, 3.076, 2.582], [1.034, 2.215, 3.764], [0.095, 3.858, 5.747]]}}, "notes_on_the_results": {"known_limit": "A later test found that the cells of amorphous C₇₃Si₁₆N₁₁ at 3.245 g/cm³ (a packing of 103) have partly unmixed. On average, C is 93% of the atoms in a cell's richer half and 50% in the other, where a random mix would give about 80% and 66%. The means over the cells may therefore depend on their size, and needn't be a uniform film's. "}, "run_times": ["melt and quenches on learned NEPs in LAMMPS, and an anneal on PET-MAD-S 1.6, 6 runs (97 to 102 atoms): 3,452 to 7,066 s each on 4 vCPUs (AMD EPYC, Intel Xeon).", "r²SCAN+rVV10 relaxation in VASP, 5 runs (97 to 102 atoms): 340 to 660 s each on 16 vCPUs (AMD EPYC).", "r²SCAN response to a field in VASP (97 atoms): 588 s on 16 vCPUs (AMD EPYC).", "r²SCAN+rVV10 force constants in VASP (97 atoms): 443 s on 16 vCPUs (AMD EPYC).", "r²SCAN+rVV10 elastic constants in VASP, 5 runs (97 to 102 atoms): 349 to 713 s each on 16 vCPUs (AMD EPYC, Intel Xeon).", "HSE06 levels in VASP, 3 runs (97 to 102 atoms): 55 to 61 s each on 16 vCPUs (AMD EPYC).", "r²SCAN optical spectrum in VASP, 3 runs (97 to 102 atoms): 165 to 375 s each on 16 vCPUs (AMD EPYC, Intel Xeon).", "r²SCAN response to a field in VASP, with no result, 2 runs: 30 to 3,267 s each on 16 vCPUs (AMD EPYC)."]}